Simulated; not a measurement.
{"formula": "NaZnMoO4(OH)", "space_group": "Pnma", "property": "Bader charges", "method": {"name": "r²SCAN, with Bader's analysis of the density", "program": "our DFT code", "known_error": "In our tests on over 100 crystals, our DFT code's and VASP's mean charges of an element differed by 0.01 e in the median, and by about 0.3 e at most, in perchlorates, where our DFT code's match a calculation with all the electrons."}, "notes": ["Sites are numbered by element in the order of the structure's list, and are given only where an element's atoms differ by 0.05 e or more.", "A Bader charge is not an oxidation state: in a salt it's usually smaller, and in an alloy it also counts how the atoms share the space.", "Our own script averages the atoms' charges, and gives any maximum of the density on a bond between two like atoms of a non-metal or metalloid to those atoms.", "The remaining notes are on the crystal's structure and ground state.", "In a wide-gap oxide of Ti, V, Nb, Ta, Mo or W, the gap in r²SCAN is typically 0 to 15% below the measured edge of absorption, by our tests."], "structure": {"cell": {"a": 7.83, "b": 6.124, "c": 9.218}, "sites": [["Na", "4c", 0.1374, 0.25, 0.3123], ["Zn", "4a", 0, 0, 0], ["Mo", "4c", 0.124, 0.25, 0.6709], ["O", "4c", 0.1324, 0.25, 0.0653], ["O", "4c", 0.3151, 0.25, 0.5629], ["O", "4c", 0.4536, 0.25, 0.9517], ["O", "8d", 0.1141, 0.0133, 0.7806], ["H", "4c", 0.2465, 0.25, 0.0229]], "relaxed_in": "r²SCAN", "starting_structure": "a measured one from the Crystallography Open Database"}, "values": {"mean_charges_e": {"Na": 0.91, "Zn": 1.41, "Mo": 2.7, "O": -1.13, "H": 0.62}, "charges_of_unlike_sites_e": {"O1": -1.28, "O2": -1.14, "O3": -1.05, "O4": -1.08}, "mean_basin_volumes_Å3": {"Na": 9.1, "Zn": 9.0, "Mo": 11.0, "O": 16.0, "H": 1.7}}, "ground_state": {"method": "r²SCAN", "program": "our DFT code", "energy_above_hull_meV_per_atom": 0, "magnetic_order": "none"}, "run_times": {"this_property": ["Our DFT code, r²SCAN single point with Bader charges (36 atoms, 90 k-points): 20 s on 16 vCPUs (AMD EPYC)."]}}